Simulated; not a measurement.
{"formula": "Sn2AsS", "space_group": "R-3m", "property": "Mössbauer parameters", "of": {"nucleus": "119Sn"}, "method": {"name": "r²SCAN", "program": "dft", "known_error": "In our tests its isomer shifts missed 27 measured ones by 0.12 mm/s on average, and its splittings were typically a quarter off, and too large for tin(II)."}, "notes": ["The parameters are for atoms at rest. Velocities are for the γ ray of 23.87 keV. The splitting has the sign of eQVzz, for the excited level's tabulated quadrupole moment Q of −132 mb (Stone, IAEA, INDC(NDS)-0833, 2021).", "The isomer shift is against CaSnO₃ or SnO₂, from the density at the nucleus by a straight line that is fitted to the measured shifts of 27 sites. How well it ranks similar crystals hasn't been tested.", "Spin–orbit coupling is left out, which can move the gradients at and beside Sn. In our tests it moved some heavy elements' by next to nothing, and Bi's in Bi₂Se₃ by over half."], "structure": {"cell": {"a": 4.082, "c": 19.857}, "sites": [["Sn", "6c", 0, 0, 0.2517], ["As", "3a", 0, 0, 0], ["S", "3b", 0, 0, 0.5]], "relaxed_in": "r²SCAN", "starting_structure": "a calculated one from the Alexandria database"}, "values": {"sites": {"Sn": {"isomer_shift_mm_per_s": 3.07, "quadrupole_splitting_mm_per_s": -0.12, "Vzz_1e21_V_per_m2": 1.45, "asymmetry": 0, "Vzz_axis": "along c"}}}, "ground_state": {"method": "r²SCAN", "program": "dft", "energy_above_hull_meV_per_atom": 106, "magnetic_order": "none"}, "notes_on_the_results": {"notes": ["At Sn, a coarser mesh of k-points changes the quadrupole splitting by 0.01 mm/s.", "By Löwdin's projections, Sn's valence shell holds 1.71 s and 1.89 p electrons, of which the p orbital along the axis of Vzz holds 0.62 electrons, and the two across it 0.63 each on average. These counts move charge from anions to cations, so they compare only between sites with like neighbours, and to about 0.03 electron. In our tests an imbalance of under 0.2 electron followed the gradient poorly. In a few test crystals an s electron was worth about +3.6 mm/s of shift, and a p electron −0.4."]}, "run_times": {"this_property": ["r²SCAN single point with electric field gradients (4 atoms, 10,976 k-points): 25 s on 16 vCPUs (Intel Xeon).", "r²SCAN single point with electric field gradients (4 atoms, 4,000 k-points): 27 s on 4 vCPUs (Intel Xeon).", "r²SCAN single point (4 atoms, 2,048 k-points): 23 s on 4 vCPUs (Intel Xeon).", "Together these used 10 vCPU-minutes."]}}